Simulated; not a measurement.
{"material": "amorphous BaSiO₃ on Si", "family": "amorphous insulators on silicon, germanium and other cubic channels", "design": {"channel": "Si", "host": "Ba", "guest": "Si", "share": 0.5, "nitrogen": 0}, "what": "one cell of amorphous BaSiO₃", "formula": "Ba21O63Si21", "method": "Quenched from the melt with the learned potential PET-MAD, which also gave the vibrations, and relaxed with its cell in r²SCAN (our DFT code). The gap with vibrations is from one snapshot, so its difference from the gap at rest is noisy. A gap is at Γ. It passes over one filled level for every 20 anions, and up to as many empty ones that are spread over fewer than ten atoms. The optical permittivity is from r²SCAN in VASP.", "check_against_measurements": {"summary": "This method failed its check, against internal photoemission from one group on 12 channels and photoemission from seven groups on silicon. Between channels, a change in the insulator's conduction edge over the channel's valence edge was 0.68 eV off (root mean square), where 0.5 was allowed and predicting no change gives 0.70. A change of insulator was 0.69 eV off for electrons, against 0.64, and 0.87 for holes, against 0.92. Without silica, both were about twice as far off as predicting no change. Against internal photoemission, the conduction edges of insulators other than silica lay 0.5 eV too low on silicon, on average, and 0.5 eV too high on germanium. Barriers for holes were 0.7 eV too high on average, and Al₂O₃'s and HfO₂'s on silicon 0.9 to 2.3 eV too high. Nine of the alloy channels weren't compared, SiGe among them. The channel's gap, which the barrier for electrons subtracts, is unchecked, as are the density, the permittivity and the bonds.", "properties": {}}, "caveats": ["By our own rule, a cell is partly crystallised if its cations' strongest Bragg peak is over half a perfect crystal's. Glassy ones have 0.15 to 0.4 of it, and some lie between.", "The hybrid's gaps of these glasses can miss those of real films by about 2 eV either way. Silica's is 9.9 eV against a measured 8.9 (Afanas'ev and Stesmans, 2000)."], "quench_ps": 13.8, "partly_crystallised": false, "density_g_cm3": 3.982, "optical_permittivity_zz": 2.664, "gap_ev": {"r2scan": 4.063, "hse06": 5.014, "dielectric_dependent_pbe0": 6.876, "dielectric_dependent_pbe0_with_vibrations": 6.77}, "cations": {"Ba": {"anions_around": 6.143, "median_bond_angstrom": 2.737}, "Si": {"anions_around": 4.0, "median_bond_angstrom": 1.634}}, "largest_force_left_ev_angstrom": 0.042, "structure_from_learned_potential": {"lattice_angstrom": [[12.297, 0.0, 0.0], [0.0, 12.297, 0.0], [0.0, 0.0, 12.297]], "sites_fractional": [["Ba", 0.3912, 0.1611, 0.1423], ["O", 0.5023, 0.2388, 0.4134], ["Ba", 0.1274, 0.639, 0.181], ["Si", 0.1285, 0.5883, 0.8811], ["Ba", 0.8955, 0.6471, 0.7395], ["Si", 0.0814, 0.4793, 0.4104], ["O", 0.0235, 0.6536, 0.9336], ["Si", 0.592, 0.4609, 0.0568], ["Si", 0.9683, 0.0882, 0.4603], ["O", 0.1255, 0.8004, 0.5705], ["Si", 0.1717, 0.3638, 0.9896], ["O", 0.736, 0.3006, 0.7905], ["O", 0.689, 0.7428, 0.6401], ["O", 0.5548, 0.8779, 0.737], ["O", 0.6556, 0.8975, 0.2649], ["O", 0.0774, 0.9792, 0.0819], ["O", 0.3093, 0.2504, 0.3209], ["Ba", 0.223, 0.0124, 0.5329], ["O", 0.0984, 0.5477, 0.7624], ["O", 0.0062, 0.9624, 0.4964], ["Si", 0.917, 0.6413, 0.0167], ["Ba", 0.8513, 0.3701, 0.5894], ["O", 0.8061, 0.6491, 0.9512], ["Ba", 0.0997, 0.2631, 0.2595], ["Ba", 0.4319, 0.8901, 0.2763], ["O", 0.7982, 0.6466, 0.3436], ["Si", 0.0064, 0.8378, 0.5406], ["O", 0.6803, 0.4902, 0.1459], ["O", 0.4015, 0.7426, 0.9832], ["O", 0.569, 0.4479, 0.3733], ["O", 0.3904, 0.0604, 0.3896], ["O", 0.1617, 0.4632, 0.3058], ["Si", 0.4715, 0.4621, 0.6637], ["O", 0.8801, 0.3603, 0.9321], ["Ba", 0.184, 0.3278, 0.6489], ["O", 0.7869, 0.0264, 0.1488], ["Si", 0.6755, 0.419, 0.8125], ["Si", 0.374, 0.1893, 0.419], ["Ba", 0.79, 0.4311, 0.3087], ["O", 0.1042, 0.1076, 0.7032], ["O", 0.5508, 0.4228, 0.7674], ["O", 0.007, 0.5878, 0.3696], ["Ba", 0.6595, 0.0523, 0.4305], ["Ba", 0.8792, 0.948, 0.9752], ["O", 0.9325, 0.1518, 0.5747], ["Ba", 0.615, 0.6485, 0.4782], ["O", 0.6677, 0.8838, 0.0434], ["O", 0.8162, 0.1525, 0.9304], ["Ba", 0.3766, 0.4402, 0.2584], ["O", 0.0814, 0.1322, 0.4157], ["O", 0.5163, 0.3822, 0.5687], ["O", 0.1474, 0.5, 0.5214], ["O", 0.3247, 0.5919, 0.1245], ["Si", 0.6697, 0.963, 0.1503], ["Si", 0.9328, 0.3866, 0.0516], ["O", 0.8014, 0.8488, 0.8125], ["O", 0.9054, 0.0225, 0.746], ["O", 0.7336, 0.9528, 0.6289], ["Si", 0.4299, 0.6542, 0.0836], ["Si", 0.6274, 0.8601, 0.6297], ["Si", 0.1801, 0.9086, 0.128], ["O", 0.3505, 0.4335, 0.7033], ["O", 0.1517, 0.8506, 0.243], ["O", 0.5168, 0.3581, 0.0903], ["Si", 0.9763, 0.1238, 0.698], ["Ba", 0.625, 0.6958, 0.8327], ["O", 0.5196, 0.5703, 0.0214], ["O", 0.9385, 0.5183, 0.072], ["O", 0.8651, 0.5776, 0.5342], ["O", 0.9369, 0.2339, 0.765], ["O", 0.9282, 0.7317, 0.1111], ["Ba", 0.7079, 0.2173, 0.0931], ["O", 0.1656, 0.4971, 0.9694], ["Ba", 0.7036, 0.7022, 0.1579], ["Ba", 0.1993, 0.0773, 0.9072], ["O", 0.2619, 0.3307, 0.0785], ["Ba", 0.9433, 0.91, 0.2612], ["O", 0.0548, 0.335, 0.048], ["Ba", 0.2515, 0.6369, 0.6387], ["O", 0.2946, 0.8872, 0.8648], ["O", 0.3148, 0.2018, 0.5354], ["O", 0.8768, 0.326, 0.1516], ["Si", 0.573, 0.3456, 0.4552], ["O", 0.9937, 0.3798, 0.4202], ["O", 0.3914, 0.1337, 0.9312], ["Si", 0.8344, 0.9151, 0.7073], ["O", 0.4827, 0.5888, 0.6355], ["O", 0.9411, 0.7707, 0.4457], ["O", 0.5704, 0.0526, 0.143], ["O", 0.9236, 0.8381, 0.6441], ["Si", 0.8994, 0.6438, 0.427], ["O", 0.1898, 0.301, 0.8766], ["O", 0.7435, 0.5092, 0.7514], ["Ba", 0.4049, 0.3292, 0.8969], ["O", 0.1997, 0.8019, 0.0422], ["O", 0.4925, 0.7129, 0.1818], ["Ba", 0.4939, 0.9606, 0.9172], ["O", 0.8665, 0.0773, 0.382], ["O", 0.2935, 0.9765, 0.1273], ["O", 0.6974, 0.3037, 0.4688], ["Si", 0.8432, 0.2553, 0.8587], ["O", 0.2279, 0.6779, 0.8701], ["O", 0.6549, 0.4242, 0.9433], ["Si", 0.2794, 0.7821, 0.9378], ["O", 0.5713, 0.8728, 0.5113]]}, "structure_after_r2scan": {"lattice_angstrom": [[11.994, 0.234, -0.079], [0.234, 12.438, -0.019], [-0.079, -0.019, 12.532]], "sites_fractional": [["Ba", 0.3824, 0.1527, 0.1363], ["O", 0.5038, 0.2475, 0.4303], ["Ba", 0.1208, 0.6372, 0.1798], ["Si", 0.1241, 0.5865, 0.8759], ["Ba", 0.885, 0.6501, 0.7364], ["Si", 0.0852, 0.4821, 0.4109], ["O", 0.0126, 0.6489, 0.9249], ["Si", 0.5973, 0.4643, 0.0551], ["Si", 0.9632, 0.0858, 0.4596], ["O", 0.1394, 0.8038, 0.5622], ["Si", 0.1784, 0.3685, 0.988], ["O", 0.7282, 0.2907, 0.8135], ["O", 0.6883, 0.7358, 0.652], ["O", 0.5482, 0.8753, 0.7395], ["O", 0.6358, 0.9079, 0.262], ["O", 0.0746, 0.9804, 0.0884], ["O", 0.3173, 0.2493, 0.3145], ["Ba", 0.229, 0.0174, 0.5375], ["O", 0.0985, 0.5431, 0.759], ["O", 0.0064, 0.9641, 0.5027], ["Si", 0.9072, 0.6406, 0.0093], ["Ba", 0.8518, 0.3724, 0.5882], ["O", 0.7917, 0.6544, 0.9469], ["Ba", 0.1006, 0.2673, 0.2674], ["Ba", 0.4156, 0.8814, 0.2837], ["O", 0.7933, 0.6617, 0.3441], ["Si", 0.0131, 0.8392, 0.5406], ["O", 0.6713, 0.4968, 0.1551], ["O", 0.3935, 0.7374, 0.9748], ["O", 0.5514, 0.4562, 0.3849], ["O", 0.4051, 0.0652, 0.3934], ["O", 0.1656, 0.4646, 0.3078], ["Si", 0.482, 0.4613, 0.6716], ["O", 0.8908, 0.3503, 0.9348], ["Ba", 0.182, 0.3343, 0.6511], ["O", 0.7882, 0.0171, 0.1546], ["Si", 0.6857, 0.4181, 0.8229], ["Si", 0.3775, 0.1933, 0.4184], ["Ba", 0.796, 0.4421, 0.3077], ["O", 0.1089, 0.1097, 0.699], ["O", 0.5552, 0.4347, 0.7836], ["O", 0.0024, 0.5872, 0.3689], ["Ba", 0.6445, 0.0416, 0.4344], ["Ba", 0.8787, 0.9321, 0.9807], ["O", 0.9347, 0.1567, 0.5701], ["Ba", 0.6189, 0.6436, 0.4887], ["O", 0.6631, 0.8859, 0.0475], ["O", 0.8385, 0.1437, 0.9361], ["Ba", 0.3825, 0.4353, 0.245], ["O", 0.0748, 0.1221, 0.4049], ["O", 0.5519, 0.3888, 0.5845], ["O", 0.151, 0.5051, 0.5204], ["O", 0.3201, 0.5959, 0.1245], ["Si", 0.6634, 0.9675, 0.15], ["Si", 0.9364, 0.3879, 0.0521], ["O", 0.8125, 0.8521, 0.8106], ["O", 0.9073, 0.0245, 0.7341], ["O", 0.7303, 0.9437, 0.6307], ["Si", 0.4233, 0.6565, 0.0795], ["Si", 0.6247, 0.8536, 0.6368], ["Si", 0.1808, 0.9035, 0.1245], ["O", 0.3597, 0.4222, 0.698], ["O", 0.1622, 0.845, 0.2384], ["O", 0.5309, 0.3555, 0.0743], ["Si", 0.9767, 0.1247, 0.6918], ["Ba", 0.6008, 0.6817, 0.8309], ["O", 0.5151, 0.5704, 0.0211], ["O", 0.9305, 0.5191, 0.0645], ["O", 0.8573, 0.5837, 0.5289], ["O", 0.9336, 0.2317, 0.7614], ["O", 0.9228, 0.7292, 0.1026], ["Ba", 0.7193, 0.2125, 0.0962], ["O", 0.1681, 0.4994, 0.9644], ["Ba", 0.6983, 0.708, 0.1586], ["Ba", 0.1838, 0.0794, 0.9048], ["O", 0.2793, 0.3371, 0.0688], ["Ba", 0.9469, 0.9154, 0.2654], ["O", 0.0663, 0.3443, 0.0568], ["Ba", 0.2513, 0.6355, 0.6406], ["O", 0.2804, 0.8867, 0.8636], ["O", 0.306, 0.2061, 0.5262], ["O", 0.8823, 0.3321, 0.1526], ["Si", 0.5774, 0.3534, 0.4602], ["O", 0.0007, 0.3825, 0.4228], ["O", 0.3796, 0.1253, 0.929], ["Si", 0.8403, 0.915, 0.7059], ["O", 0.4817, 0.5882, 0.6471], ["O", 0.9456, 0.7723, 0.4486], ["O", 0.5728, 0.067, 0.1291], ["O", 0.9332, 0.8359, 0.6445], ["Si", 0.8966, 0.651, 0.4271], ["O", 0.188, 0.303, 0.8775], ["O", 0.7591, 0.4904, 0.7499], ["Ba", 0.4116, 0.3147, 0.8913], ["O", 0.1885, 0.8, 0.0363], ["O", 0.4844, 0.7228, 0.1714], ["Ba", 0.4877, 0.953, 0.9213], ["O", 0.855, 0.0713, 0.3882], ["O", 0.2984, 0.9643, 0.1216], ["O", 0.7077, 0.3157, 0.4537], ["Si", 0.8499, 0.247, 0.8648], ["O", 0.2176, 0.6797, 0.8641], ["O", 0.676, 0.445, 0.9493], ["Si", 0.2676, 0.7815, 0.9322], ["O", 0.5658, 0.8605, 0.5193]]}, "run_times": ["r²SCAN and HSE06 on the channel's crystal in our DFT code (8 atoms): 26 s on 16 vCPUs (Intel Xeon).", "melt, quench and vibrations of the glass with PET-MAD, 6 runs (105 atoms): 1,019 to 1,570 s each on 4 vCPUs (AMD EPYC, Intel Xeon).", "r²SCAN relaxation of the glass in our DFT code, 6 runs (105 atoms): 133 to 418 s each on 16 vCPUs (AMD EPYC).", "levels of the glass in our DFT code, once with HSE06 and twice with dielectric-dependent PBE0, 6 runs (105 atoms): 228 to 705 s each on 16 vCPUs (AMD EPYC, Intel Xeon).", "melt and quench of the insulator on the channel with PET-MAD, 10 runs (219 atoms): 953 to 1,199 s each on 16 vCPUs (AMD EPYC, Intel Xeon).", "r²SCAN relaxation of the stack in our DFT code, 10 runs (219 atoms): 134 to 570 s each on 16 vCPUs (AMD EPYC, Intel Xeon)."]}